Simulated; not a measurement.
{"title": "A matched pair for the selective deposition of Ru: Ru(EtCp)(dmpd), with no inhibitor, on H-terminated Si and on SiO₂", "precursor": "Ru(EtCp)(dmpd) [(2,4-dimethylpentadienyl)(ethylcyclopentadienyl)ruthenium]", "co-reactant": "H₂ [hydrogen]", "series": ["Selective deposition: Ru(EtCp)(dmpd) [(2,4-dimethylpentadienyl)(ethylcyclopentadienyl)ruthenium], with no inhibitor, on two surfaces. The first is each member in turn, and the second is amorphous SiO₂ with 4.1 OH per nm²", "Selective deposition: each precursor, with no inhibitor, on two surfaces. The first is Si(100)-(2×1), with one H on each dimer atom, and the second is amorphous SiO₂ with 4.1 OH per nm²"], "method": "Plane-wave PAW DFT, on periodic slabs. Learned potentials quenched any glass and proposed the poses and paths, and r²SCAN+rVV10 refined the lowest, so it gives the structures, bond lengths and charges. The other functionals' energies are single points on those structures, with hybrids only where the slab has a gap. A lower pose or path may exist, and only a few sorts of first reaction were searched.", "known_errors": "Such calculations failed our test of whether they predict a measured selectivity. A kinetic rule, which we fixed beforehand, turned their energies into a call of growth on one surface, on the other, or with no selectivity. It was right for 22 of 50 published cases (44%), where always saying “no selectivity” is right for 25. Of the 25 selective cases it got 6 and had 3 backwards, and it called 9 of the other 25 selective. Where all the functionals agreed it was right for 19 of 38. On 24 further cases it got 11, as does that same guess. This tests the slabs, the energies and that rule together, and says nothing of any one energy's accuracy. The simpler comparisons of rates that are given here weren't tested themselves, and neither they nor the methods' agreement should be read as a forecast of whether or where a film grows. Each surface is one small, ideal patch, which is taken to stay as it is. A rate is that of the most reactive site that was found, however scarce, so a face with few such sites can seem as reactive as one with many. Steps, grain boundaries, dirt, later reactions, the precursor's decomposition in the gas and the growth of nuclei are left out, so a ratio of first steps' rates isn't a film's selectivity. This method's transition states missed our check against measurements: r²SCAN+rVV10 put 18 of 19, mostly of small molecules on silicon and metals, lower against the gas than experiments do, and was off by 0.38 eV on average (76% of their mean size, or 3.7 decades in a rate at 250 °C), and rev-vdW-DF2 by 0.30 eV (59%). A second check judged r²SCAN+rVV10's mean errors by pass marks that we fixed beforehand. Its measurements are mostly of small molecules, and its desorptions mostly of weakly bound ones, near 200 K. The 55 free-energy barriers to desorption from metals were 22% off, mostly too high, which passes, but is no better than guessing one value for all (rev-vdW-DF2 was 30% off, mostly too low, and misses). Without Au and Ag r²SCAN+rVV10's error is 32%, which would miss. The 31 on bare oxides and graphite were 18% off, which passes (rev-vdW-DF2 was 29% off, and misses). The 20 prefactors of desorption were 1.5 decades off, mostly too high, which only just passes, but is no better than guessing one value for all. The 16 free-energy barriers to a first reaction on metals were 26% off, mostly too low, which misses (rev-vdW-DF2 was 26% off, mostly too low, and misses). The 14 free-energy barriers to a layer's decomposition on metals were 51% off, mostly too high, which misses, and is no better than guessing one value for all (rev-vdW-DF2 was 50% off, and misses). The worst was four times too high, in a perfect layer that left its fragments no free site, and 3 more layers gave no value. The 10 chances that a precursor reacts at a collision were 4.2 decades off, too high in 8, which misses, and is no better than guessing one value for all (rev-vdW-DF2 was 4.0 decades off, too high in 8, and misses). About half of those references are our estimates from the dose that saturates a face, whereas the calculation is for its best site. The 12 chances that H₂ or CH₄ reacts at a collision with a metal were 1.6 decades off, too high in 12, which passes (rev-vdW-DF2 was 1.0 decades off, too high in 10, and passes). The 43 full layers' densities were 27% off, which misses. On metals the outcome was right for 42 of 43 molecules that react on heating, and 18 of 27 that leave whole, which misses. Another 5 of its slowest cases hadn't ended. No rate was checked for a precursor of Mo, Ru or Hf, on a native oxide, or for any precursor on a layer. Our H-terminated Si(100) is taken to keep all its H, but a dimer's loss of H₂ costs only 2.2 eV on average in r²SCAN+rVV10. So a hot face has some bare dimers, whose reactions are left out, and can outweigh those that are given. The SiO₂ slab isn't in its lowest form. The values here count from the slab as it was prepared, unless they say otherwise.", "definitions": "Energies are electronic ones, in eV, with no zero-point term. A binding energy, a top and a reaction energy count from the surface and the molecule apart, and are negative where they lie lower. A reaction's top is its highest saddle, or what stands in for one, and its products may lie higher still. Its barrier is that top above the whole molecule's bound state, as it's given. No barrier was searched between that state and the gas or a path's start, so the desorption barrier is taken as the binding's size. A reaction's values are those of the site where its path was followed, and its product may lie lower at another. A table of the fastest reaction's rates takes each method's own fastest at each temperature. A star marks what is bound to the surface, and ·H a molecule or ligand that has taken up a hydrogen.", "rates": {"about": "Rates are by transition-state theory, from each named method's energies on r²SCAN+rVV10's structures, with a value for each temperature. The spread is the range of the methods' logarithms. rev-vdW-DF2 and optB88-vdW are close kin, so their agreement shows little. Gases are ideal, with their translation, rigid rotation, symmetry number and spin. Calculated vibrations are r²SCAN+rVV10's harmonic ones, of the whole molecule and of the surface's light atoms that it engages. A small imaginary one counts as real, and any under 50 cm⁻¹ is raised to that. Estimated vibrations come from a rule of ours, which turns a gas's rigid motions into soft vibrations and is fitted to calculated ones, so their prefactors are only typical ones. On 919 calculated states, most of them outside that fit, it misses the free energy's thermal part by 12% on average (about 13-fold in a rate at 280 °C), and by far more with bulky ligands, so it's shifted to match a like calculated state where there is one. Where H₂ meets a precursor's fragment, the estimate for a top or an added product is instead the median of the like calculated ones, which misses those by 7% on average. Every site is taken to cover 0.2 nm², to match the calculated one, to ignore its neighbours and to trap each molecule that strikes it while it's empty. Desorption follows from that by detailed balance. “At once” marks a constant over kT/h, about 10¹³ s⁻¹, where this theory fails and no spread is given. A reaction's rate is how fast an unreacted site is converted for good, if that were its only reaction. A product can fall back until its by-product leaves, or until a further step uses it up, which is assumed to take a second. Only the time that a site spends unreacted is counted, unless a reaction's note says otherwise, so a rate can exceed that step's. The rate includes the wait for a molecule, so it can't exceed the collisions, and methods that all reach that limit may still differ on the barrier. Tunnelling, other conformers and a weakly bound molecule's free gliding are left out, so the spread isn't the whole error. These are single steps on an ideal face, and not rates of growth.", "celsius": [150, 250, 350], "pressures_Pa": {"precursor": 10, "co-reactant": 100}}, "surfaces": {"H-terminated Si": {"is": "Si(100)-(2×1), with one H on each dimer atom", "note": "This is the flat monohydride, whereas a wafer that was last cleaned in HF is rougher and richer in H.", "slab's_band_edges_from_the_vacuum_eV": {"r²SCAN+rVV10": {"highest_filled": -5.24, "lowest_empty": -3.56}, "HSE06-D3(BJ)": {"highest_filled": -5.49, "lowest_empty": -3.37}}}, "SiO₂": {"is": "amorphous SiO₂ with 4.1 OH per nm²", "note": "This is one patch of 1.5 nm² of one glass, whose sites differ from each other and from other patches'. It has strained small rings, and hollows about 5 Å deep.", "slab's_band_edges_from_the_vacuum_eV": {"r²SCAN+rVV10": {"highest_filled": -8.15, "lowest_empty": -1.93}, "HSE06-D3(BJ)": {"highest_filled": -9.09, "lowest_empty": -1.75}}}}, "precursor_on_the_clean_surfaces": {"H-terminated Si": {"cell": "1.18 nm², 80 atoms before the gas, 2×2 k-points and 510 eV", "doubts": ["Some of these results are doubtful; see the notes after them."], "whole_molecule": {"shortest_distances_Å": {"its Ru to the face's H": 2.92}, "binding_energy_eV": {"r²SCAN+rVV10": -0.63, "rev-vdW-DF2": -0.63, "optB88-vdW": -0.86, "HSE06-D3(BJ)": -0.79, "ωB97M-V": -0.78, "spread": "0.23 eV (37%)"}, "vibrations": "calculated", "desorption": {"log10_prefactor_per_second_at_250_C": 17.8, "log10_rate_constant_per_second": {"r²SCAN+rVV10": [11.5, 12.7, "at once"], "rev-vdW-DF2": [11.5, 12.7, "at once"], "optB88-vdW": [8.7, 10.5, 11.6], "HSE06-D3(BJ)": [9.6, 11.2, 12.2], "ωB97M-V": [9.7, 11.2, 12.3], "spread": [2.8, 2.2, null]}}}, "fastest_reaction_by_r²SCAN+rVV10_at_250_C": {"equation": "Si–H* + Ru(EtCp)(dmpd) → Si–Ru(EtCp)* + Hdmpd", "doubts": ["Some of these results are doubtful; see the notes after them."], "sort": "exchange of its dmpd with the face's Si–H", "lengths_at_its_top_Å": {"Si–H, parting": 2.89, "H–C, forming": 1.12, "Ru–Si, forming": 3.82}, "barrier_eV": {"r²SCAN+rVV10": 1.41, "rev-vdW-DF2": 1.37, "optB88-vdW": 1.43, "HSE06-D3(BJ)": 1.42, "spread": "0.06 eV (4%)"}, "top_eV": {"r²SCAN+rVV10": 0.79, "rev-vdW-DF2": 0.75, "optB88-vdW": 0.57, "HSE06-D3(BJ)": 0.63, "spread": "0.22 eV (28%)"}, "reaction_energy_with_the_by_product_in_the_gas_eV": {"r²SCAN+rVV10": 1.14, "rev-vdW-DF2": 1.09, "optB88-vdW": 0.96, "HSE06-D3(BJ)": 0.95, "spread": "0.19 eV (17%)"}, "the_same_with_the_product_settled_to_a_lower_form_which_the_rates_do_not_use_eV": {"r²SCAN+rVV10": 0.47, "rev-vdW-DF2": 0.44, "optB88-vdW": 0.36, "HSE06-D3(BJ)": 0.34, "spread": "0.13 eV (28%)"}, "desorption_barrier_of_the_by_product_eV": {"r²SCAN+rVV10": 1.7, "rev-vdW-DF2": 1.6, "optB88-vdW": 1.72, "HSE06-D3(BJ)": 1.73, "spread": "0.13 eV (8%)"}, "vibrations": "calculated", "log10_prefactor_per_second_at_250_C": 13.2, "notes_on_the_results": {"doubts": ["An approximate top stands in for its transition state, so its rate is rough.", "Its top is a saddle that a separate search of ours found, and wasn't converged again here.", "On its path the molecule comes near its periodic image, so the values include that contact."]}}, "log10_rate_of_the_fastest_reaction_per_site_per_second": {"r²SCAN+rVV10": [-12.0, -9.9, -8.4], "rev-vdW-DF2": [-11.6, -9.5, -8.1], "optB88-vdW": [-9.2, -7.6, -6.4], "HSE06-D3(BJ)": [-10.3, -8.4, -7.2], "spread": [2.8, 2.3, 2.0]}, "other_reactions": [{"equation": "Si–H* + Ru(EtCp)(dmpd) → Si–Ru(dmpd)* + EtCpH, with further changes of bonds", "doubts": ["Some of these results are doubtful; see the notes after them."], "r²SCAN+rVV10": {"top_eV": 1.03, "reaction_energy_with_the_by_product_in_the_gas_eV": 0.55}, "notes_on_the_results": {"doubts": ["One of its bonds parts where no saddle was located, so its saddle is that of another stage.", "Bonds other than its own changed too, and the energies include that.", "A path with a saddle 0.16 eV lower was passed over, for its poorer product or its other stages."]}}], "notes_on_the_results": {"doubts": ["The bound molecule comes within 2.6 Å of its periodic image, so its energy includes that contact."]}}}, "co_reactant_on_the_clean_surface": {"H-terminated Si": {"cell": "1.18 nm², 80 atoms before the gas, 2×2 k-points and 510 eV", "whole_molecule": {"shortest_distances_Å": {"its H to the face's H": 2.64}, "binding_energy_eV": {"r²SCAN+rVV10": -0.04, "rev-vdW-DF2": -0.05, "optB88-vdW": -0.07, "HSE06-D3(BJ)": -0.08, "ωB97M-V": -0.08, "spread": "0.04 eV"}, "vibrations": "calculated", "desorption": {"log10_prefactor_per_second_at_250_C": 12.4, "log10_rate_constant_per_second": {"r²SCAN+rVV10": ["at once", 12.9, 12.8], "rev-vdW-DF2": [12.8, 12.8, 12.7], "optB88-vdW": [12.6, 12.6, 12.6], "HSE06-D3(BJ)": [12.5, 12.5, 12.4], "ωB97M-V": [12.5, 12.5, 12.5], "spread": [null, 0.4, 0.4]}}}, "fastest_reaction_by_r²SCAN+rVV10_at_250_C": {"equation": "H₂ → H* + H*, opening one of the face's Si–Si bonds", "sort": "scission of its H–H bond", "lengths_at_its_top_Å": {"H–H, parting": 0.88, "Si–Si, parting": 3.15, "H–Si, forming": 1.79}, "barrier_eV": {"r²SCAN+rVV10": 2.54, "rev-vdW-DF2": 2.47, "optB88-vdW": 2.51, "HSE06-D3(BJ)": 2.5, "ωB97M-V": 2.72, "spread": "0.25 eV (10%)"}, "top_eV": {"r²SCAN+rVV10": 2.5, "rev-vdW-DF2": 2.42, "optB88-vdW": 2.44, "HSE06-D3(BJ)": 2.42, "ωB97M-V": 2.64, "spread": "0.22 eV (9%)"}, "reaction_energy_eV": {"r²SCAN+rVV10": -0.21, "rev-vdW-DF2": -0.17, "optB88-vdW": -0.25, "HSE06-D3(BJ)": -0.23, "ωB97M-V": -0.33, "spread": "0.16 eV (76%)"}, "vibrations": "calculated", "log10_prefactor_per_second_at_250_C": 10.6}, "log10_rate_of_the_fastest_reaction_per_site_per_second": {"r²SCAN+rVV10": [-25.9, -20.1, -16.2], "rev-vdW-DF2": [-24.8, -19.3, -15.5], "optB88-vdW": [-25.2, -19.5, -15.7], "HSE06-D3(BJ)": [-24.8, -19.3, -15.5], "ωB97M-V": [-27.5, -21.5, -17.3], "spread": [2.7, 2.2, 1.8]}}}, "co_reactant_on_what_the_precursor_leaves_at_250_C": {"H-terminated Si": {"the_fragment": "It's the product of Si–H* + Ru(EtCp)(dmpd) → Si–Ru(EtCp)* + Hdmpd. The fragment is taken as given. By r²SCAN+rVV10 at 250 °C and 10 Pa it forms at 10^-9.9 s⁻¹ for each site. That first reaction has doubts of its own. An atom that is called the face's may be the fragment's.", "cell": "1.18 nm², 96 atoms before the gas, 2×2 k-points and 510 eV", "whole_molecule": {"shortest_distances_Å": {"its H to the face's H": 2.58}, "binding_energy_eV": {"r²SCAN+rVV10": -0.05, "rev-vdW-DF2": -0.06, "optB88-vdW": -0.08, "HSE06-D3(BJ)": -0.07, "spread": "0.03 eV"}, "vibrations": "calculated", "desorption": {"log10_prefactor_per_second_at_250_C": 12.1, "log10_rate_constant_per_second": {"r²SCAN+rVV10": [12.6, 12.5, 12.5], "rev-vdW-DF2": [12.5, 12.4, 12.4], "optB88-vdW": [12.3, 12.3, 12.2], "HSE06-D3(BJ)": [12.3, 12.3, 12.2], "spread": [0.3, 0.2, 0.3]}}}, "fastest_reaction_by_r²SCAN+rVV10_at_250_C": {"equation": "Ru(EtCp)* + H₂ → RuH* + EtCpH", "doubts": ["Some of these results are doubtful; see the notes after them."], "sort": "transfer of its hydrogen to the fragment's EtCp", "lengths_at_its_top_Å": {"H–H, parting": 2.19, "H–C, forming": 1.33, "Ru–H, forming": 1.85}, "reaction_energy_with_the_by_product_in_the_gas_eV": {"r²SCAN+rVV10": 1.89, "rev-vdW-DF2": 1.88, "optB88-vdW": 1.94, "HSE06-D3(BJ)": 1.79, "spread": "0.15 eV (8%)"}, "desorption_barrier_of_the_by_product_eV": {"r²SCAN+rVV10": 2.35, "rev-vdW-DF2": 2.29, "optB88-vdW": 2.28, "HSE06-D3(BJ)": 2.22, "spread": "0.13 eV (6%)"}, "vibrations": "calculated", "log10_prefactor_per_second_at_250_C": 9.4, "notes_on_the_results": {"doubts": ["By r²SCAN+rVV10 at 250 °C its product mostly falls back, so its rate rests on the assumed further step, and would be higher if that is quicker."]}}, "log10_rate_of_the_fastest_reaction_per_site_per_second": {"r²SCAN+rVV10": [-6.4, -6.1, -6.2], "rev-vdW-DF2": [-6.0, -6.6, -6.2], "optB88-vdW": [-6.8, -7.3, -6.7], "HSE06-D3(BJ)": [-7.8, -6.6, -5.5], "spread": [1.8, 1.2, 1.2]}}, "SiO₂": {"the_fragment": "It's the product of O–H* + Ru(EtCp)(dmpd) → O–Ru(EtCp)* + Hdmpd. The fragment is taken as given. By r²SCAN+rVV10 at 250 °C and 10 Pa it forms at 10^-3.0 s⁻¹ for each site. That first reaction has doubts of its own. An atom that is called the face's may be the fragment's.", "whole_molecule": {"shortest_distances_Å": {"its H to the face's Ru": 1.74}, "its_most_stretched_bond": "H–H, by 15%", "bader_charge_of_the_bound_molecule_e": -0.03, "binding_energy_eV": {"r²SCAN+rVV10": -0.43, "HSE06-D3(BJ)": -0.4, "ωB97M-V": -0.42}, "vibrations": "calculated", "desorption": {"log10_prefactor_per_second_at_250_C": 15.3, "log10_rate_constant_per_second": {"r²SCAN+rVV10": [11.4, 12.1, 12.6], "rev-vdW-DF2": [12.3, 12.9, "at once"], "optB88-vdW": [12.3, 12.9, "at once"], "HSE06-D3(BJ)": [11.7, 12.4, 12.8], "ωB97M-V": [11.4, 12.2, 12.7], "spread": [0.9, 0.8, null]}}}, "fastest_reaction_by_r²SCAN+rVV10_at_250_C": {"equation": "Ru(EtCp)* + H₂ → RuH* + EtCpH", "doubts": ["Some of these results are doubtful; see the notes after them."], "sort": "transfer of its hydrogen to the fragment's EtCp", "lengths_at_its_top_Å": {"H–H, parting": 2.65, "H–C, forming": 2.07, "Ru–H, forming": 1.59}, "reaction_energy_with_the_by_product_in_the_gas_eV": {"r²SCAN+rVV10": 3.79, "rev-vdW-DF2": 3.8, "optB88-vdW": 3.93, "HSE06-D3(BJ)": 3.65, "ωB97M-V": 3.51, "spread": "0.42 eV (11%)"}, "the_same_with_the_product_settled_to_a_lower_form_which_the_rates_do_not_use_eV": {"r²SCAN+rVV10": 2.72, "rev-vdW-DF2": 3.04, "optB88-vdW": 3.13, "HSE06-D3(BJ)": 2.62, "ωB97M-V": 2.64, "spread": "0.51 eV (19%)"}, "desorption_barrier_of_the_by_product_eV": {"r²SCAN+rVV10": 3.89, "rev-vdW-DF2": 3.82, "optB88-vdW": 3.94, "HSE06-D3(BJ)": 3.64, "ωB97M-V": 3.35, "spread": "0.59 eV (15%)"}, "vibrations": "calculated and estimated", "log10_prefactor_per_second_at_250_C": 12.9, "notes_on_the_results": {"doubts": ["By r²SCAN+rVV10 at 250 °C its product mostly falls back, so its rate rests on the assumed further step, and would be higher if that is quicker.", "Its saddle is very loose, or another motion's."]}}, "log10_rate_of_the_fastest_reaction_per_site_per_second": {"r²SCAN+rVV10": [-10.3, -10.3, -10.3], "rev-vdW-DF2": [-11.1, -11.0, -11.0], "optB88-vdW": [-11.2, -11.1, -11.1], "HSE06-D3(BJ)": [-11.8, -11.3, -11.2], "ωB97M-V": [-13.6, -12.8, -12.5], "spread": [3.3, 2.5, 2.2]}, "other_reactions": [{"equation": "Ru(EtCp)* + H₂ → RuH(EtCp)* + H*, with that H on an atom that held the fragment", "doubts": ["Some of these results are doubtful; see the notes after them."], "r²SCAN+rVV10": {"reaction_energy_eV": 0.41}, "notes_on_the_results": {"doubts": ["At 250 °C its product mostly falls back.", "Its product is only a shoulder just past the saddle, and no settled form of it was found."]}}]}}, "comparison": {"about": "These are calculated steps on ideal slabs, and no forecast of whether or where a film grows, even where the methods agree. A rule that we built on such steps called 22 of 50 published cases of selective deposition rightly (44%), where always saying “no selectivity” gets 25. What follows comes from the same states as the rates above. The precursor's uptake is how often an empty site gains it for at least a second. Where the bound molecule stays that long, every collision is assumed to count, less any that a calculated saddle before that state turns back. Otherwise it's the collisions times the chance of its likeliest reaction that leaves its central atom there. It has a range where a product can fall back or carry that atom off, or where the whole molecule, if it ignored its neighbours, would fill most sites but leaves within a second, as the further step that uses that state up takes a second or no time. Where r²SCAN+rVV10 has a by-product leave within that second, its calculated exit is the further step, and gives no range.", "log10_of_the_precursor's_uptake_on_H-terminated Si_over_that_on_SiO₂": {"r²SCAN+rVV10": ["-16.2 to -8.5", -6.9, -6.7], "rev-vdW-DF2": ["-15.6 to -6.2", -5.6, -5.6], "optB88-vdW": ["-13.3 to -9.1", -7.4, -7.1], "HSE06-D3(BJ)": ["-14.4 to -6.4", -6.3, -6.2], "spread": [2.9, 1.8, 1.5]}, "at_250_C": "By r²SCAN+rVV10, on H-terminated Si the precursor is taken up by reacting (Si–H* + Ru(EtCp)(dmpd) → Si–Ru(EtCp)* + Hdmpd), at very roughly 10^-10 s⁻¹. On H-terminated Si the top is approximate, so the rate is rough. On SiO₂ the precursor is taken up by reacting (O–H* + Ru(EtCp)(dmpd) → O–Ru(EtCp)* + Hdmpd), at very roughly 10^-3 s⁻¹. On SiO₂ the top is approximate, so the rate is rough. Its calculated uptake is at least tenfold faster on SiO₂ by all 4 methods."}, "run_times": {"about": "Measured hours of all the calculations that this pair draws on, most of which other records share. A card is a GPU.", "programs": ["dft", "dft", "PET-MAD-S 1.6.0", "dft-python", "simple-dftd3 1.7"], "r²SCAN+rVV10": {"core_hours": 973.54, "card_hours": 0.22}, "rev-vdW-DF2": {"core_hours": 24.29}, "optB88-vdW": {"core_hours": 29.78}, "HSE06-D3(BJ)": {"core_hours": 91.7, "card_hours": 0.13}, "ωB97M-V": {"core_hours": 94.52, "card_hours": 0.38}, "searches, and other runs": {"core_hours": 347.53, "card_hours": 0.36}}}